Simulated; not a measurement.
{"formula": "GeSb", "space_group": "C2/m", "property": "band gap under pressure", "method": {"name": "r²SCAN+rVV10, from cells of slightly less and more volume with the shape and atoms relaxed, at 0 K", "program": "dft", "known_error": "In our tests of r²SCAN on nine mostly stiff crystals without moments, the gap's dE/d ln V was on average 1.0 eV from the measured one and its dE/dP 7 meV per GPa, though a soft crystal's error per GPa can be many times that."}, "notes": ["Its molecules, chains or layers are only weakly bound to one another, so the modulus, and any slope per GPa, is rough.", "The slopes leave out spin–orbit coupling, which can change them."], "caution": "Some of these results are doubtful; see the notes after them.", "structure": {"cell": {"a": 16.386, "b": 4.131, "c": 10.156, "beta": 100.24}, "sites": [["Ge", "4i", 0.0643, 0, 0.0836], ["Ge", "4i", 0.2602, 0, 0.7117], ["Ge", "4i", 0.3724, 0, 0.5821], ["Sb", "4i", 0.0288, 0, 0.332], ["Sb", "4i", 0.3408, 0, 0.9622], ["Sb", "4i", 0.3441, 0, 0.316]], "relaxed_in": "r²SCAN+rVV10", "starting_structure": "a calculated one from the Alexandria database"}, "values": {"gap_slope_with_pressure_meV_per_GPa": null, "gap_slope_with_log_volume_eV": null, "least_direct_gap_slope_with_log_volume_eV": 2.0, "hydrostatic_bulk_modulus_GPa": 23.1}, "ground_state": {"method": "r²SCAN+rVV10", "program": "dft", "energy_above_hull_meV_per_atom": 53, "band_gap_eV": 0.21, "band_gap_with_spin_orbit_eV": 0.21, "magnetic_order": "none"}, "notes_on_the_results": {"notes": ["With 1% less and more volume (steps of 0.01 in ln V), and the shape and atoms relaxed, the pressure changes by +0.25 and −0.21 GPa, which is a bulk modulus of 23.1 GPa. Each 1% of volume changes a by 0.75%, b by −0.01% and c by 0.42%, and the angles too.", "The r²SCAN+rVV10 gap changes by −33 meV when squeezed and by +39 meV when stretched. Those make no single slope. The squeezed side alone gives a dE/d ln V of 3.30 eV and the stretched side 3.92, and neither counts as a result.", "The least direct gap changes by −18 meV when squeezed and by +22 meV when stretched, so its dE/d ln V is 2.00 eV and its dE/dP is −86.3 meV per GPa.", "The remaining notes are on the crystal's structure and ground state.", "Learned potentials relaxed some other structures of this formula and put them higher, and DFT didn't calculate them, so one may still be lower.", "In r²SCAN+rVV10, a gap as narrow as this crystal's is often half the real one, or less."]}, "run_times": {"this_property": ["r²SCAN+rVV10 relaxation in a fixed cell, 9 runs (12 atoms, 120 k-points): from 11 s (3 steps) to 19 s (4 steps) on 16 vCPUs (AMD EPYC), summing to 2.3 min.", "r²SCAN+rVV10 single point with band energies, 3 runs (12 atoms, 81 k-points, bands at 135 k-points): 14 to 20 s each on 16 vCPUs (AMD EPYC), summing to 52 s.", "Together these used 50 vCPU-minutes."]}}